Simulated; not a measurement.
{"conductor": "W (bcc)", "space_group": "Im-3m (229)", "shape": "a free-standing wire along [100]", "atoms_in_the_bare_cut's_repeat": "W16", "nominal_diameter_nm_at_r²SCAN's_lattice": 1.01, "series": ["The wires of W (bcc) along [100]"], "about": "The ballistic conductance counts the channels that are open along the current, with the atoms at rest. It's the most that this perfect periodic structure could pass, with ideal contacts, and isn't a resistivity: a real line conducts far less once it's longer than a mean free path, and roughness can scatter its surface's states most.", "method": "Plane-wave PAW DFT in VASP, in r²SCAN, PBEsol, RPBE and PBEsol+SOC, at 450 eV, with the datasets W_sv, about 11 Å of vacuum and no dipole correction. The structure is r²SCAN's, and in PBEsol and RPBE it's scaled evenly to that method's own bulk volume, without being relaxed again. PBEsol+SOC adds spin–orbit coupling to PBEsol's converged potential, without further self-consistency. The self-consistent run, which gives the work function, has a Gaussian smearing of 0.06 eV, and k-points that span 60 Å or more. In its fixed potential we took the bands and their slopes at 56 k-points in r²SCAN, on a mesh that is 3 times as fine near the Fermi level. Our own script then continued each level linearly across its cell of that mesh, found the chemical potential at 300 K, and averaged the number of open channels over the electrons' energies. The bulk's values are calculated likewise, along the same direction. The nominal diameter and cross-section are those of a cylinder that holds the conductor's atoms at the bulk's mean volume for an atom. The excess energy is at 0 K, over as much of the bulk crystal as its atoms make. 1 fΩ m² is 10⁻¹⁵ Ω m², and one quantum is 77.5 µS.", "structure_found_by": "Of the round cuts of about this diameter through the crystal, we took the one that breaks the fewest bonds for its girth, by a count of bonds and not by DFT. It keeps r²SCAN's bulk lattice along its axis, in the shortest repeat. PBEsol relaxed all its atoms, both as cut and from a shaken start with no symmetry. The shaken one ended no lower, to within 6 meV, so r²SCAN then relaxed the other. Longer repeats and other packings weren't searched, so it needn't be the lowest form, and a real wire might reconstruct or break up. r²SCAN's relaxation has 0.1 eV of smearing, and k-points that span 40 Å or more. With those it also tried a start with parallel moments and one with mixed signs. No moment of 0.1 μB stayed that lowers the cell by 3 meV, so the final runs start with no spin. r²SCAN was also searched again with its final run's settings, from parallel and mixed moments, and the lowest settled state is taken if it's over 3 meV lower, in that method alone and with no further relaxation.", "tests": "Our sums gave free electrons' exact conductance within 1% in one, two and three dimensions, but they can miscount at a node or a small gap, usually upwards, unless the mesh there is very fine. Several metals' bulk conductances are within about 1% of those that a second code, our DFT code, gave by another method, and CoSi's and CuAl2's within 3%. A finer mesh moved most tested bulks' by at most about 1%. In six wires, of Cu, Ru, Mo, NiAl, CoSi and NbAs, a cutoff of 600 eV, 5 Å more vacuum or denser k-points in the self-consistent run moved r²SCAN's conductance by at most 1.3%, its excess energy by 0.2% and its work function by 0.09 eV (2%). Two other settings matter more. ", "lab_check": "The conductance hasn't been checked against measurements. The work functions missed our check, on 24 clean faces of ten elements, in films of 1.5 nm or more, against Derry, Kern and Worth's recommended values (as arXiv:1902.07811 quotes them). On average r²SCAN's were 0.28 eV (5.9%) off, PBEsol's 0.20 eV (4.2%) and RPBE's 0.41 eV (8.7%), mostly too low, where our mark was 5%. Their changes between faces were 38 to 43% off, against a mark of 35%, though about 89% had the right sign.", "results": {"r²SCAN": {"ballistic_conductance_along": {"[100]": {"in_quanta_of_2e2_over_h": 13.6, "per_area_of_the_cross_section_per_fOhm_m2": 1.31, "the_bulk's_per_fOhm_m2": 0.875, "over_the_bulk's": 1.5, "quanta_with_the_chemical_potential_shifted_by_eV": {"-0.2": 12.2, "-0.1": 15.1, "+0.1": 13.1, "+0.2": 16.3}, "conductivity_over_the_bulk's_if_all_states_had_one_lifetime": 1.0}}, "density_of_states_at_the_chemical_potential_per_eV_and_atom_of_the_conductor": 0.926, "the_bulk's_density_of_states": 0.37, "work_function_eV": 4.14, "excess_energy_eV_per_atom": 1.488, "excess_energy_per_nominal_surface_J_m2": 3.78}, "PBEsol": {"lengths_scaled_by": 0.9949, "ballistic_conductance_along": {"[100]": {"in_quanta_of_2e2_over_h": 15.4, "per_area_of_the_cross_section_per_fOhm_m2": 1.49, "the_bulk's_per_fOhm_m2": 0.989, "over_the_bulk's": 1.51, "quanta_with_the_chemical_potential_shifted_by_eV": {"-0.2": 12.5, "-0.1": 15.1, "+0.1": 15.6, "+0.2": 16.7}, "conductivity_over_the_bulk's_if_all_states_had_one_lifetime": 1.01}}, "density_of_states_at_the_chemical_potential_per_eV_and_atom_of_the_conductor": 0.973, "the_bulk's_density_of_states": 0.442, "work_function_eV": 4.22, "excess_energy_eV_per_atom": 1.495, "excess_energy_per_nominal_surface_J_m2": 3.84}, "RPBE": {"lengths_scaled_by": 1.008, "ballistic_conductance_along": {"[100]": {"in_quanta_of_2e2_over_h": 13.8, "per_area_of_the_cross_section_per_fOhm_m2": 1.31, "the_bulk's_per_fOhm_m2": 0.901, "over_the_bulk's": 1.45, "quanta_with_the_chemical_potential_shifted_by_eV": {"-0.2": 11.0, "-0.1": 15.1, "+0.1": 14.6, "+0.2": 16.7}, "conductivity_over_the_bulk's_if_all_states_had_one_lifetime": 0.965}}, "density_of_states_at_the_chemical_potential_per_eV_and_atom_of_the_conductor": 1.01, "the_bulk's_density_of_states": 0.428, "work_function_eV": 4.01, "excess_energy_eV_per_atom": 1.322, "excess_energy_per_nominal_surface_J_m2": 3.3}, "PBEsol+SOC": {"lengths_scaled_by": 0.9949, "ballistic_conductance_along": {"[100]": {"in_quanta_of_2e2_over_h": 10.6, "per_area_of_the_cross_section_per_fOhm_m2": 1.03, "the_bulk's_per_fOhm_m2": 0.89, "over_the_bulk's": 1.15, "quanta_with_the_chemical_potential_shifted_by_eV": {"-0.2": 7.66, "-0.1": 8.69, "+0.1": 11.0, "+0.2": 13.4}, "conductivity_over_the_bulk's_if_all_states_had_one_lifetime": 0.684}}, "density_of_states_at_the_chemical_potential_per_eV_and_atom_of_the_conductor": 0.954, "the_bulk's_density_of_states": 0.411}}, "agreement_on_the_conductance_per_area": {"[100]": {"range_across_methods_as_percent_of_their_mean": 36, "it_is": "above the bulk's in every method"}}, "inside_the_wire": {"about": "In r²SCAN. The shares of the conductance along [100] weigh each state by its projections on the atoms' spheres, which favour d orbitals.", "a_bond_joins_atoms_of_the_ideal_cut_within_A": 3.3, "percent_of_the_bulk's_bonds_lost": 27, "mean_change_in_a_bond's_length_percent": -2.2, "widest_distance_across_between_nuclei_A": 9.0, "percent_of_atoms_that_lost_a_bond": 75, "percent_of_the_conductance_on_those": 86}, "structure_in_r²SCAN": {"repeat_A": [[3.1728, 0.0, 0.0]], "currents'_directions": {"[100]": [1.0, 0.0, 0.0]}, "atoms_A": [["W", 0.0, 4.012, 7.764], ["W", 1.586, 4.012, 9.989], ["W", 1.586, 6.238, 7.764], ["W", 0.0, 6.238, 9.989], ["W", 1.586, 1.835, 7.746], ["W", 0.0, 1.835, 10.008], ["W", 1.586, 3.994, 5.587], ["W", 0.0, 6.256, 5.587], ["W", 0.0, 3.994, 12.167], ["W", 0.0, 8.415, 7.746], ["W", 1.586, 6.256, 12.167], ["W", 1.586, 8.415, 10.008], ["W", 0.0, 1.941, 5.693], ["W", 1.586, 1.941, 12.061], ["W", 1.586, 8.309, 5.693], ["W", 0.0, 8.309, 12.061]]}, "run_times": ["r²SCAN relaxation of a bulk crystal, in VASP, 2 runs (1 atoms): 13 to 32 s each on 16 vCPUs (AMD EPYC, Intel Xeon).", "r²SCAN bands of a bulk crystal, in VASP (1 atoms): 272 s on 16 vCPUs (AMD EPYC).", "PBEsol relaxation of a bulk crystal, in VASP, 2 runs (1 atoms): 5 to 12 s each on 16 vCPUs (AMD EPYC).", "PBEsol bands of a bulk crystal, in VASP (1 atoms): 67 s on 16 vCPUs (Intel Xeon).", "RPBE relaxation of a bulk crystal, in VASP, 2 runs (1 atoms): 11 to 16 s each on 16 vCPUs (AMD EPYC, Intel Xeon).", "RPBE bands of a bulk crystal, in VASP (1 atoms): 48 s on 16 vCPUs (Intel Xeon).", "PBEsol bands with spin–orbit coupling of a bulk crystal, in VASP (1 atoms): 193 s on 16 vCPUs (Intel Xeon).", "PBEsol relaxation of a wire, in VASP, 2 runs (16 atoms): 242 to 290 s each on 32 vCPUs (AMD EPYC).", "r²SCAN relaxation of a wire, in VASP (16 atoms): 647 s on 32 vCPUs (Intel Xeon).", "r²SCAN single point of a wire, in VASP, 4 runs (16 atoms): 454 to 1,317 s each on 32 vCPUs (AMD EPYC, Intel Xeon).", "r²SCAN bands of a wire, in VASP (16 atoms): 1,340 s on 32 vCPUs (AMD EPYC).", "r²SCAN single point of a bulk crystal, in VASP (1 atoms): 45 s on 16 vCPUs (Intel Xeon).", "PBEsol bands of a wire, in VASP (16 atoms): 682 s on 32 vCPUs (AMD EPYC).", "PBEsol single point of a bulk crystal, in VASP (1 atoms): 21 s on 16 vCPUs (AMD EPYC).", "RPBE bands of a wire, in VASP (16 atoms): 702 s on 32 vCPUs (AMD EPYC).", "RPBE single point of a bulk crystal, in VASP (1 atoms): 20 s on 16 vCPUs (AMD EPYC).", "PBEsol bands with spin–orbit coupling of a wire, in VASP (16 atoms): 2,078 s on 32 vCPUs (Intel Xeon)."]}